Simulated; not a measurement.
{"formula": "BaSrHf2O6", "space_group": "I-42m", "property": "surface energy and band edges", "of": {"face": "(0 0 1)", "terminations": ["BaSrO2, with Hf2O4 at 2.08 Å beneath it as cut", "Hf2O4, with BaSrO2 at 2.09 Å beneath it as cut"]}, "method": {"name": "r²SCAN on a slab, with HSE06 for the band edges that are marked so", "program": "dft", "known_error": "In our tests on ten faces, ionisation energies were on average 0.4 eV off in HSE06 and 0.8 in r²SCAN, and up to 1.1 and 1.7 too low (MgO), and seven faces' affinities 0.3 and 0.4 eV off on average, and up to 0.9 and 1.2; the surface energy is untested."}, "notes": ["The band edges are the crystal's own, and leave out the face's states in the gap, which either side may hold.", "The cut breaks 11.8 Ba–O (2.78 to 3.11 Å), 5.9 Hf–O (2.08 Å) and 5.9 Sr–O (2.66 Å) bonds per nm², besides 5.9 Sr–O (3.21 Å) contacts, for the two new faces together.", "The slab's two sides differ, so its energy and stress are their means, and any pair of numbers is in the order of the terminations.", "The slab is bare and stoichiometric. A learned potential (PET-OMat) chose its cut and starting positions, from which r²SCAN relaxed it, with its middle held. A reconstruction may have been missed.", "The values leave out spin–orbit coupling.", "The remaining notes are on the crystal's structure and ground state.", "The gap in r²SCAN is typically 20 to 30% too narrow, by our tests."], "structure": {"cell": {"a": 5.824, "c": 8.34}, "sites": [["Ba", "2a", 0, 0, 0], ["Sr", "2b", 0, 0, 0.5], ["Hf", "4d", 0, 0.5, 0.25], ["O", "4c", 0, 0.5, 0], ["O", "8i", 0.212, 0.212, 0.2595]], "relaxed_in": "r²SCAN", "starting_structure": "a calculated one from the Alexandria database", "slab": {"atoms": 50, "thickness_A": 20.8, "surface_cell": {"a": 5.82, "b": 5.82, "gamma": 90.0}}}, "values": {"mean_surface_energy_J_per_m2": 1.25, "ionisation_energy_eV": [4.16, 5.79], "electron_affinity_eV": [-0.34, 1.29], "ionisation_energy_hse06_eV": [4.82, 6.36], "electron_affinity_hse06_eV": [-0.68, 0.86], "filled_surface_states_above_valence_top_eV": 0.82, "mean_tensile_surface_stress_averaged_over_directions_N_per_m": 1.4, "outer_atoms_move_out_from_slab_middle_A": [{"Ba": -0.03, "Sr": -0.25, "O": -0.01}, {"O": {"least": -0.14, "greatest": -0.02}, "Hf": -0.13}]}, "ground_state": {"method": "r²SCAN", "program": "dft", "energy_above_hull_meV_per_atom": 14, "magnetic_order": "none"}, "notes_on_the_results": {"notes": ["The slab's lowest empty level lies 0.9 eV below the crystal's conduction band. It isn't counted as a state of the face, since it is bound by under 0.7 eV, if at all, and so probably spreads into the vacuum."]}, "run_times": {"this_property": ["The learned potential PET-OMat, first guess at the structure, which DFT may not use (10 atoms): 9 s on 4 vCPUs (AMD EPYC).", "The learned potential PET-OMat, screening and relaxations of candidate slabs, 3 runs (at most 128 atoms): from 50 s (1 face) to 6.0 min (12 faces) on 16 vCPUs, summing to 8.1 min.", "r²SCAN single point, 7 runs (cell with vacuum): from 19 s (50 atoms, 16 k-points) to 73 s (100 atoms, 8 k-points) on 16 vCPUs (AMD EPYC), summing to 3.9 min.", "r²SCAN single point, 7 runs: from 12 s (10 atoms, 96 k-points) to 46 s (30 atoms, 16 k-points, cell with vacuum) on 4 vCPUs (AMD EPYC), summing to 3.3 min.", "r²SCAN relaxation in a fixed cell, 6 runs (cell with vacuum): from 17 s (30 atoms, 9 k-points, 6 steps) to 88 s (100 atoms, 6 k-points, 7 steps) on 16 vCPUs (AMD EPYC), summing to 4.3 min.", "r²SCAN single point with band energies, 3 runs (cell with vacuum): from 47 s (50 atoms, 16 k-points, bands at 24 k-points) to 3.8 min (100 atoms, 8 k-points, bands at 18 k-points) on 16 vCPUs (AMD EPYC), summing to 5.7 min.", "r²SCAN single point with band energies (10 atoms, 75 k-points, bands at 1 k-point): 7 s on 4 vCPUs (AMD EPYC).", "HSE06 single point with band energies (10 atoms, 75 k-points, bands at 3 k-points): 16 s on 16 vCPUs (AMD EPYC).", "HSE06 single point, 3 runs (cell with vacuum): from 41 s (30 atoms, 9 k-points) to 2.9 min (60 atoms, 6 k-points) on 16 vCPUs (AMD EPYC), summing to 4.4 min.", "Together these used 7.3 vCPU-hours.", "These runs were for 3 cuts of its faces together."]}}